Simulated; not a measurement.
{"formula": "Sc2TiNi2", "space_group": "P4/mbm", "property": "optical response and colour of a metal", "method": {"name": "r²SCAN", "program": "dft", "known_error": "In our tests on 21 metals, its reflectance near 633 nm missed the measured one by 4 percentage points in the median, but by 19 to 28 in copper, TiN and AuAl₂, and in an earlier test by 38 in VN."}, "notes": ["The spectrum is that of independent particles, without local fields or spin–orbit coupling. The free electrons' damping isn't calculated, but taken as 0.1 eV. The transitions between bands are smeared by 0.1 eV, and their lifetimes, which would smooth peaks and dips, are left out.", "A reflectance is a flat surface's at normal incidence, and the colour is that of its mirror reflection in daylight. They and ε are means over polarisations. The film is free-standing and has that mean ε, and the sunlight is AM1.5G. The sphere is far smaller than the wavelength, and a value for a range is a mean over photon energy.", "The lowest plasmon is taken as the first energy at which ε₁ rises through zero with an ε₂ under 2, or under 5 if that zero is sharp. The strongest peak of energy loss can lie far higher. Over 8 eV ε₁ often grazes zero, so the plasmon can be many eV wide, and another zero could have counted. Its energy hasn't been tested against measurement."], "values": {"unscreened_plasma_energy_of_free_electrons_eV": 2.97, "polarisation_of_plasmon_and_onset": "none, as they are those of the mean ε", "lowest_plasmon_eV": 13.27, "interband_onset_eV": null, "reflectance_percent": {"450 nm": 52, "550 nm": 52, "633 nm": 53, "650 nm": 54}, "permittivity_at_633_nm": {"ε1": -0.06, "ε2": 20}, "interband_ε2": {"0.5 eV": 55, "0.75 eV": 43, "1 eV": 37, "1.25 eV": 32, "1.5 eV": 26, "2 eV": 19, "3 eV": 15, "5 eV": 6.1}, "plasmonic_quality_−ε1/ε2_at_633_nm": 0.0, "colour_CIELAB": {"L*": 78, "a*": 0, "b*": 0, "C*": 1}, "sunlight_absorbed_by_an_opaque_piece_percent": 42, "daylight_through_a_10_nm_film_percent": 22, "width_of_hyperbolic_range_eV": 0.0, "absorption_of_a_small_sphere_in_water_um2_per_um3": {"400 to 700 nm": 14, "700 to 1350 nm": 5.3}, "mean_interband_ε2_from_800_to_2500_nm": 37}, "structure": {"cell": {"a": 6.257, "c": 4.259}, "sites": [["Sc", "4g", 0.1743, 0.6743, 0], ["Ti", "2b", 0, 0, 0.5], ["Ni", "4h", 0.3681, 0.8681, 0.5]], "relaxed_in": "r²SCAN", "starting_structure": "a calculated one from the Alexandria database"}, "ground_state": {"method": "r²SCAN", "program": "dft", "energy_above_hull_meV_per_atom": 76, "magnetic_order": "none"}, "notes_on_the_results": {"notes": ["The free electrons' plasma energy is 2.97 eV (3.0 across c and 2.9 along c). The mean ε₁ first rises through zero at 0.75 eV, but with an ε₂ of 45 that is too damped to count as a plasmon. The lowest zero that is sharp, or has little loss, is the plasmon at 13.27 eV. By axis, the lowest plasmons are: none under 8 eV (a zero at 0.58 eV is too damped) across c and 6.81 eV (a zero at 1.93 eV is too damped) along c.", "Up to 8 eV, the mean ε₂ of the transitions between bands has a local peak of 4.5 at 7.2 eV. It is already over 1 at 0.3 eV, the lowest energy that is looked at, so no onset is given. A clear window, in which it stays under 1 just above the plasmon, is looked for only where the plasmon lies under 5 eV.", "At 633 nm, depending on the polarisation, it reflects 56% across c and 49% along c, a contrast of 7 points.", "The absorption of a small sphere of it in water has no strong, clear peak between 0.5 and 5 eV, but rises to 87 μm² per μm³ by 5 eV. The sphere's plasmon needs ε₁ near −3.5 and a small ε₂.", "From 1.93 eV to 3.48 eV, ε₁ is negative for one polarisation and positive for another, and that is the widest of several such stretches. But to count as hyperbolic it has to be larger in size than ε₂ in both, and no such range is 0.05 eV wide. Within that stretch it comes nearest at 2.88 eV, where ε is −6.5 + 17i across c and 4.7 + 10i along c."]}, "run_times": {"this_property": ["r²SCAN single point with independent-particle optics (10 atoms, 350 k-points, 175-point k-mesh for the optics, 172 bands, k·p interpolation between the k-points): 81 s on 4 vCPUs (AMD EPYC)."]}}